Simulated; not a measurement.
{"formula": "CsPb(HF2)3", "space_group": "R-3", "property": "band gap", "method": {"name": "HSE06, without phonons or spin–orbit coupling, but for the values that name the coupling", "program": "dft", "known_error": "In our tests on ten halides of Tl or Pb, HSE06 without spin–orbit coupling missed the measured gap by 0.3 eV on average, either way."}, "notes": ["The change that spin–orbit coupling makes to the gap is from HSE06 made self-consistent with it.", "In our tests on five halides of Tl or Pb, HSE06's gap with the coupling was 0.4 to 1.0 eV narrower than the measured one.", "Coordinates of k are in the reciprocal axes of the conventional cell."], "structure": {"cell": {"a": 8.159, "c": 8.879}, "sites": [["Cs", "3a", 0, 0, 0], ["Pb", "3b", 0, 0, 0.5], ["H", "9e", 0.5, 0, 0], ["F", "18f", 0.01, 0.231, 0.3151]], "relaxed_in": "r²SCAN", "starting_structure": "a calculated one from the Alexandria database"}, "values": {"band_gap_eV": 6.7, "gap_type": "indirect", "valence_top_at": "zone-boundary point k = (0, 1, 0.5)", "conduction_bottom_at": "zone-boundary point k = (0.5, 0, 0.5)", "least_direct_gap_eV": 6.84, "least_direct_gap_at": "zone-boundary point k = (0, 1, 0.5)", "band_gap_with_spin_orbit_eV": 5.87, "gap_type_with_spin_orbit": "direct, or nearly so", "least_direct_gap_with_spin_orbit_eV": 5.87}, "ground_state": {"method": "r²SCAN", "program": "dft", "energy_above_hull_meV_per_atom": 56, "band_gap_eV": 5.8, "band_gap_with_spin_orbit_eV": 4.94, "magnetic_order": "none"}, "run_times": {"this_property": ["HSE06 single point with band energies, 2 runs (11 atoms): 7 s (3×3×3 k-mesh, bands at 2 k-points) and 15 s (54 k-points, bands at 4 k-points) on 16 vCPUs (Intel Xeon).", "HSE06+SOC single point with band energies (11 atoms, 3×3×3 k-mesh, bands at 2 k-points): 50 s on 16 vCPUs (Intel Xeon).", "Together these used 19 vCPU-minutes."]}}